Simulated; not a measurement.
{"material": "A free film of rutile (P4₂/mnm) GeO2 with (100) faces, 10 layers of cations thick, at its crystal's own lattice, bare", "series": ["A free film of a compound in the phase rutile (P4₂/mnm) with (100) faces, 10 layers of cations thick, at its crystal's own lattice, bare. What changes is the compound.", "A free film of rutile (P4₂/mnm) GeO2 with (100) faces, at its crystal's own lattice, bare. What changes is the thickness."], "method": "Plane-wave PAW DFT in VASP 6.6.1, with static nuclei and a 600 eV cutoff, on a neutral periodic film of Ge10O20 with 14 Å of vacuum and a dipole correction. It was cut from the crystal's r²SCAN+rVV10 structure (indexed on a cell of 4.404, 4.404 and 2.875 Å at 90.0°, 90.0° and 90.0°), with a face of 2.875 × 4.404 Å at 90.0°. Energies are on a 6×2 k-mesh that is shifted off Γ. Levels are on a 6×4 one with Γ, which can miss a band's edge, and so are HSE06's energies, as differences from r²SCAN+rVV10's. One-shot HSE06 is HSE06's energy and levels on r²SCAN+rVV10's orbitals, without self-consistency. There is no vibrational energy, substrate or electrode. The learned potential PET-MAD, with an electrostatic term of ours, relaxed 124 arrangements of a face on 1 cut between the layers of cations, with the inside held, and then 10 whole films. With its steps, r²SCAN+rVV10 relaxed 1 structure. No larger cell was searched, and no other phase unless the film fell into it. Every atom was free, with no symmetry. The other functionals' values are single points on that structure and on its crystal's. By our own marks, a film keeps its phase if at most a twentieth of its middle layers' bonds break, as few are new, and as vectors they lie within 0.35 Å of the crystal's on average. A bond that moves by over 1.2 Å counts as broken.", "known_errors": ["r²SCAN+rVV10's bare surface energies, as means over Wulff shapes, against 17 measured on oxides, nearly all by calorimetry on powders: 28% off on average (our mark is 25%), and 7 are too large in size; the changes between them are 79% off (mark 50%), and 37 of 49 go the right way. This missed our marks. The measurements disagree too: monoclinic ZrO2 has 3.45 J/m² by its heat of solution (Radha et al., 2009), and 1.93 by that of adsorbing water (Drazin and Castro, 2015).", "r²SCAN+rVV10's shifts of the outer atoms, against 18 from diffraction on TiO2, Al2O3, MgO and ZnO: 64% off on average (our mark is 40%), and 12 are too large in size; 16 of 18 have the right sign. This missed our marks.", "The crystals' ionisation energies in HSE06, one-shot or self-consistent, against 9 from photoemission on oxides and GaN: 7% off on average (our mark is 10%), and 3 are too large in size; the changes between them are 71% off (mark 50%), and 24 of 27 go the right way. This missed our marks.", "A search with twice the effort, from another seed, found a lower form, by over 0.02 J/m², in 0 of 40 bare films that keep their phase. The largest gain was 0.00 J/m², or 0% of their mean surface energy.", "The records give the forms so found, but a film with no such start may have missed as much.", "In PBEsol, Quantum ESPRESSO's energies for each area differ from VASP's by 1.1% on average, in 82 of our bare films.", "On average over the 15 of our bare GeO2 films that had both, one-shot HSE06 differs from self-consistent HSE06 by 0.5% in the energy for each area, +0.01 eV (+0.1%) in the ionisation energy and -0.02 eV (-0.6%) in the gap."], "thickness_at_the_crystal's_density_nm": 2.2, "r²SCAN+rVV10_phase": "Of the 30 bonds that its middle has as cut, it has broken 0, and it has made 0 new. As vectors they lie 0.01 Å from the crystal's. The coordination there is 6.0. So it keeps its phase.", "energies": {"about": "The film's energy over that of its crystal, for the area of its two faces, so it's their mean.", "surface_energy_J_per_m2": {"r²SCAN+rVV10": 1.476, "r²SCAN": 1.192, "PBEsol": 1.031, "LDA": 1.372, "one-shot HSE06": 1.042, "spread_as_percent_of_the_main_value": 30}, "the_compound's_usual_phase": "rutile (P4₂/mnm)", "the_film's_energy_over_that_phase's_crystal_meV_per_cation": {"r²SCAN+rVV10": 233.3, "r²SCAN": 188.4, "PBEsol": 162.9, "LDA": 216.8, "one-shot HSE06": 164.6}}, "r²SCAN+rVV10_stress": {"about": "The film's stress beyond its crystal's, as the mean of its two faces. It's positive where a face would shrink, and x is along the cell's first axis.", "surface_stress_N_per_m": {"xx": 5.92, "yy": -0.87, "xy": 0.0}}, "levels_eV": {"the_top's_vacuum_over_the_bottom's": {"r²SCAN+rVV10": 0.0, "r²SCAN": 0.0, "PBEsol": 0.0, "LDA": 0.0}, "about_the_edges": "Against the vacuum beside each face. The film's own edges are its last filled and first empty levels, wherever in the film they lie. The crystal's edges are those of the bulk, placed by the mean potential at the middle layers' cations, so they leave out surface states and confinement.", "the_film's_own_edges": {"r²SCAN+rVV10": {"top": {"ionisation_energy": 8.69, "electron_affinity": 6.08}, "bottom": {"ionisation_energy": 8.69, "electron_affinity": 6.08}, "gap": 2.61}, "one-shot HSE06": {"top": {"ionisation_energy": 9.59, "electron_affinity": 5.77}, "bottom": {"ionisation_energy": 9.59, "electron_affinity": 5.77}, "gap": 3.82}}, "the_crystal's_edges": {"r²SCAN+rVV10": {"top": {"ionisation_energy": 8.64, "electron_affinity": 6.17}, "bottom": {"ionisation_energy": 8.64, "electron_affinity": 6.17}, "gap": 2.46}, "one-shot HSE06": {"top": {"ionisation_energy": 9.54, "electron_affinity": 5.86}, "bottom": {"ionisation_energy": 9.54, "electron_affinity": 5.86}, "gap": 3.68}}}, "r²SCAN+rVV10_structure": {"about": "Coordinations are Hoppe's effective ones, with their weighted bond lengths. An anion's charge is Bader's, with its hydrogens'. A face's anions are those down to 1.2 Å under its outer layer of cations.", "space_group_within_0.05_A": "Pmn2_1", "its_cut_leaves_two_like_faces": true, "the_crystal": {"coordination": 6.0, "bond_A": 1.887, "bader_charge_e": 2.59, "anions": ["4 O on 3 cations at 1.89 Å, -1.30 e"]}, "layers_of_cations_from_the_top": {"coordination": [4.8, 6.0, 6.0, 6.0, 6.0, 6.0, 6.0, 6.0, 6.0, 4.8], "bond_A": [1.861, 1.885, 1.888, 1.888, 1.887, 1.887, 1.888, 1.888, 1.885, 1.861], "bader_charge_e": [2.45, 2.58, 2.59, 2.59, 2.59, 2.59, 2.59, 2.59, 2.58, 2.45]}, "spacings_between_them_A": [2.203, 2.208, 2.206, 2.205, 2.205, 2.205, 2.206, 2.208, 2.203], "their_changes_from_the_crystal's_percent": [0.0, 0.3, 0.2, 0.1, 0.1, 0.1, 0.2, 0.3, 0.0], "each_face's_anions_and_any_foreign_ones_inside": {"top": ["1 O on 2 cations at 1.81 Å, -1.17 e", "1 O on 3 cations at 1.93 Å, -1.27 e"], "bottom": ["1 O on 2 cations at 1.81 Å, -1.17 e", "1 O on 3 cations at 1.93 Å, -1.27 e"]}, "cell_A": [[2.875, 0.0, 0.0], [0.0, 4.404, 0.0], [0.0, 0.0, 35.8]], "fractional_positions": {"O": "0.9992 0.3550 0.8043; 0.9992 0.7216 0.7556; 0.4992 0.2040 0.7383; 0.4992 0.7982 0.6921; 0.9992 0.2979 0.6776; 0.9993 0.6906 0.6303; 0.4993 0.1902 0.6161; 0.4994 0.7997 0.5686; 0.9994 0.2999 0.5546; 0.9995 0.6900 0.5070; 0.4996 0.1900 0.4930; 0.4997 0.7999 0.4454; 0.9997 0.2998 0.4314; 0.9998 0.6904 0.3839; 0.4998 0.1908 0.3697; 0.4999 0.7981 0.3224; 0.9999 0.2984 0.3079; 0.0000 0.7042 0.2617; 0.5000 0.2218 0.2444; 0.5000 0.8553 0.1957", "Ge": "0.4992 0.4761 0.7772; 0.9992 0.9940 0.7157; 0.4992 0.4943 0.6540; 0.9993 0.9950 0.5924; 0.4995 0.4950 0.5308; 0.9996 0.9951 0.4692; 0.4998 0.4951 0.4076; 0.9999 0.9945 0.3460; 0.5000 0.4943 0.2843; 0.0000 0.9764 0.2228"}}, "run_times": ["a crystal's r²SCAN+rVV10 relaxation in VASP, with steps from PET-MAD (6 atoms): 347 s on 16 vCPUs (AMD EPYC).", "a search of the faces with the learned potential PET-MAD, 2 runs (30 atoms): 62 to 64 s each on 16 vCPUs (AMD EPYC, Intel Xeon).", "a film's r²SCAN+rVV10 relaxation in VASP, with steps from PET-MAD (30 atoms): 793 s on 16 vCPUs (AMD EPYC).", "a film's single points in VASP, in r²SCAN+rVV10, r²SCAN, PBEsol and the LDA, with Bader's charges by critic2 (30 atoms): 674 s on 16 vCPUs (AMD EPYC).", "a film's one-shot HSE06 single point in VASP, after one in r²SCAN+rVV10 (30 atoms): 1,257 s on 16 vCPUs (AMD EPYC).", "a crystal's single points in VASP, in r²SCAN+rVV10, r²SCAN, PBEsol and the LDA, with Bader's charges by critic2 (6 atoms): 140 s on 8 vCPUs (Intel Xeon).", "a crystal's one-shot HSE06 single point in VASP, after one in r²SCAN+rVV10 (6 atoms): 509 s on 8 vCPUs (AMD EPYC).", "a crystal's single points in VASP, in r²SCAN+rVV10, r²SCAN, PBEsol and the LDA, with Bader's charges by critic2 (6 atoms): 267 s on 16 vCPUs (AMD EPYC).", "a crystal's one-shot HSE06 single point in VASP, after one in r²SCAN+rVV10 (6 atoms): 287 s on 16 vCPUs (Intel Xeon)."]}